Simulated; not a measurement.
{"formula": "BaAg9Zn3", "space_group": "C2/m", "property": "relaxed structure and formation energy", "method": {"name": "r²SCAN", "program": "dft", "known_error": "On alloys and other crystals with few anions or none in our tests, it missed measured formation enthalpies by 0.05 eV per atom and volumes by 1.5% on average. Its competing phases and elements may have used any of our builds. Put on one zero, their energies agreed within 0.13 meV per atom in nine of ten, but about one magnetic run in fifty ended in another state."}, "notes": ["A learned potential took the relaxation's first steps, and DFT finished it. No distortion of lower symmetry was looked for, except any that an order of spins or orbitals brings, so the crystal may be unstable against one.", "The hull is built from a list of measured and predicted phases of these elements, in the same method. Most of those were relaxed by a learned potential and then loosely by DFT, which in a few left the potential's cell as it was.", "In our tests the cohesive energies of 22 transition metals missed by 0.4 eV per atom on average, and a compound carries its elements' errors in proportion.", "The states at the Fermi level are averaged over about 0.1 eV.", "A label such as Ag1 counts that element's sites, in the structure's order.", "The formation energy is relative to bcc Ba, fcc Ag and hcp Zn.", "Our list of phases has no other structure of this formula, so none was compared."], "values": {"formation_energy_eV_per_atom": -0.099, "energy_above_hull_meV_per_atom": 17, "cohesive_energy_eV_per_atom": 2.58, "band_gap_eV": 0.0, "states_at_fermi_level_per_eV_per_atom": 0.34, "unenhanced_sommerfeld_coefficient_mJ_per_K2_per_mol_of_atoms": 0.81, "density_g_per_cm3": 8.87, "volume_Å3_per_atom": 18.79, "magnetic_order": "none", "dimensions_of_bonding": 3, "is_polar": false, "nearest_neighbours_Å": {"Ag–Zn": 2.66, "Zn–Zn": 2.66, "Ag–Ag": 2.82, "Ba–Ag": 3.4}, "neighbours": {"Ba": "14 Ag at 3.40 to 3.49 Å and 6 Zn (2 at 3.64 and 4 at 3.72 Å)", "Ag1": "2 Zn at 2.66 Å, 8 Ag (4 at 2.87 and 4 at 2.92 Å) and 2 Ba at 3.49 Å [icosahedron]", "Ag2": "3 Zn (1 at 2.67, 1 at 2.73 and 1 at 2.74 Å), 7 Ag at 2.87 to 3.25 Å and 2 Ba at 3.46 and 3.47 Å [distorted icosahedron]", "Ag3": "9 Ag at 2.82 to 3.29 Å, 3 Zn (2 at 2.83 and 1 at 3.10 Å) and 1 Ba at 3.40 Å", "Zn1": "10 Ag (2 at 2.66, 4 at 2.67 and 4 at 3.10 Å) and 2 Ba at 3.64 Å [distorted icosahedron]", "Zn2": "2 Zn at 2.66 Å, 8 Ag (2 at 2.73, 2 at 2.74 and 4 at 2.83 Å) and 2 Ba at 3.72 Å [icosahedron]"}, "lowest_mixture_of_other_formulas": [{"formula": "BaAg13", "space_group": "Fm-3c", "share_of_atoms": 0.613, "formation_energy_eV_per_atom": -0.075, "structure_is_by_analogy": true}, {"formula": "BaAg4Zn9", "space_group": "I4/mcm", "share_of_atoms": 0.329, "formation_energy_eV_per_atom": -0.174, "structure_is_from": "Alexandria"}, {"formula": "BaAg3Zn2", "space_group": "Cmcm", "share_of_atoms": 0.058, "formation_energy_eV_per_atom": -0.225, "structure_is_from": "OQMD"}], "energy_above_that_mixture_meV_per_atom": 17}, "structure": {"cell": {"a": 5.325, "b": 13.881, "c": 6.986, "beta": 108.92}, "sites": [["Ba", "2a", 0, 0, 0], ["Ag", "2c", 0, 0, 0.5], ["Ag", "8j", 0.0951, 0.383, 0.2287], ["Ag", "8j", 0.1484, 0.1801, 0.3479], ["Zn", "2d", 0, 0.5, 0.5], ["Zn", "4e", 0.25, 0.25, 0]], "relaxed_in": "r²SCAN", "before_relaxation": {"source": "a calculated one from the Alexandria database", "space_group": "C2/m", "cell": {"a": 5.425, "b": 13.883, "c": 7.087, "beta": 108.68}, "sites": [["Ba", "2a", 0, 0, 0], ["Ag", "2c", 0, 0, 0.5], ["Ag", "8j", 0.0935, 0.3844, 0.2265], ["Ag", "8j", 0.146, 0.1803, 0.347], ["Zn", "2d", 0, 0.5, 0.5], ["Zn", "4e", 0.25, 0.25, 0]]}}, "notes_on_the_results": {"notes": ["The relaxed crystal is itself among the listed phases, one from Alexandria.", "No lower state came from starting with parallel spins."]}, "run_times": {"relaxation_and_ground_state": ["The learned potential PET-MAD, first guess at the structure, which DFT may not use (13 atoms): 14 s on 4 vCPUs (AMD EPYC).", "r²SCAN single point, 2 runs (13 atoms): 18 s (160 k-points, light settings) and 24 s (40 k-points, spin-polarised) on 4 vCPUs (AMD EPYC).", "r²SCAN single point, 3 runs (13 atoms): from 14 s (160 k-points, spin-polarised, light settings) to 16 s (420 k-points) on 16 vCPUs (AMD EPYC), summing to 46 s.", "r²SCAN relaxation, 2 runs (13 atoms): 25 s (192 k-points, 6 steps) and 32 s (420 k-points, 5 steps) on 16 vCPUs (AMD EPYC).", "r²SCAN single point with band energies (13 atoms, 192 k-points, bands at 294 k-points): 28 s on 16 vCPUs (AMD EPYC).", "Together these used 39 vCPU-minutes."]}}